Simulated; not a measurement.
{"formula": "Li7PaSe6", "space_group": "R3", "property": "spin–orbit splittings at the band edges", "method": {"name": "r²SCAN with spin–orbit coupling", "program": "dft", "known_error": "In our tests on 11 semiconductors with no atom heavier than tellurium, r²SCAN's split-off energies were typically 5% under the measured ones (in Carrier and Wei, arXiv:cond-mat/0403409), while its gaps are usually too narrow, and its spin splittings have had only one test against measurement (Sakano et al., arXiv:1205.3005)."}, "notes": ["The bands, and so the gap, were made self-consistent with spin–orbit coupling, with no atom moved.", "Coordinates of k are in the reciprocal axes of the conventional cell.", "The remaining notes are on the crystal's structure and ground state.", "Few compounds of Pa have been made, so a missing competing phase is likelier than usual.", "The gap in r²SCAN is typically 20 to 30% too narrow, by our tests.", "With spin–orbit coupling a gap in r²SCAN is usually too narrow, so it needn't be nearer the real one than the gap without."], "structure": {"cell": {"a": 7.285, "c": 19.712}, "sites": [["Li", "3a", 0, 0, 0], ["Li", "9b", 0.0038, 0.7035, 0.5521], ["Li", "9b", 0.0078, 0.3637, 0.4571], ["Pa", "3a", 0, 0, 0.338], ["Se", "9b", 0.0279, 0.6757, 0.0861], ["Se", "9b", 0.034, 0.3405, 0.9232]], "relaxed_in": "r²SCAN", "starting_structure": "a calculated one from the Alexandria database"}, "values": {"r²SCAN_gap_without_the_coupling_eV": 1.97, "r²SCAN_gap_with_the_coupling_eV": 1.76, "valence_top_at": "near k = (0, 0, 1)", "conduction_bottom_at": "near k = (0, 0, 1.25)", "valence_spin_splitting_meV": 7, "conduction_spin_splitting_meV": 6, "conduction_spin_splitting_coefficient_α_eV_Å": "under 0.05"}, "ground_state": {"method": "r²SCAN", "program": "dft", "energy_above_hull_meV_per_atom": 19, "magnetic_order": "none"}, "notes_on_the_results": {"notes": ["Without the coupling, the conduction edge at the zone-boundary point k = (0, 0.5, 1) has three levels within 276 meV. With it, the second pair of levels there lies 269 meV higher than the first, and the third 396 meV higher. The closest fit to one threefold level has a split-off energy of 236 meV. That doesn't count as a value, since they may be unrelated f levels of Pa.", "Without the coupling, the valence edge isn't a threefold level that lies clear of the other bands, so it gets no split-off energy.", "Spins at the valence edge: the band's two branches lie 6.8 meV apart. The edge lies 0.159 Å⁻¹ from the zone-boundary point k = (0, 0, 1.5), where time reversal makes them meet, and 27 meV higher than the band there. That is more than the splitting, so the edge has been moved by something else, and no linear coefficient describes it.", "Spins at the conduction edge: the band's two branches lie 6.4 meV apart. The edge lies 0.080 Å⁻¹ from the zone-boundary point k = (0, 0, 1.5), where time reversal makes them meet, and 1.2 meV lower than the band there. Near that point they have no splitting that is linear in k, or one with a coefficient under 0.05 eV Å. The fit gives about 0.041, which is too small to be resolved here."]}, "run_times": {"this_property": ["r²SCAN+SOC single point with band energies (14 atoms, 50 k-points, with a search for the band edges over many further k-points): 73 s on 16 vCPUs (Intel Xeon)."]}}